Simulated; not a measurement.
{"property": "core-level binding energies and their shifts (XPS)", "surface": "bare Pd(111)", "species": "What this step leaves on the surface.", "step": "Dissociative adsorption, on bare Pd(111): MoO₂Cl₂ dissociates at its bond to Cl", "equation": "MoO₂Cl₂ → MoO₂Cl* + Cl*", "notation": "A star marks what is bound to the surface.", "molecules": ["MoO₂Cl₂, dichlorodioxomolybdenum"], "structure_from": "r²SCAN+rVV10 in our DFT code relaxed it, after a search with a learned potential. In that functional the step's energy is -2.26 eV, where a negative one is downhill. That doesn't show that the step occurs, and the product may have lower forms.", "series": ["Core levels after a step on several surfaces: MoO₂Cl₂ dissociates at its bond to Cl, changing the surface", "Core levels after a step on bare Pd(111): a precursor of Mo dissociates at its bond to Cl, changing the rest of the precursor"], "slab": "The slab was cut from the bulk crystal, with 4 atomic layers. The lowest 2 are held at the bulk's places. Here its cell has 64 Pd, Mo, 2 O and 2 Cl in all, on 1.05 nm², which makes 0.95 of the added species per nm².", "definition": "A binding energy is the energy that takes one electron out of that atom's core shell, with the other electrons relaxed and the nuclei held, as in the main line of an X-ray photoelectron spectrum (XPS). It counts from the Fermi level. For a shift from a gas, the clean face's work function is added. A shift is this line less the other, so that a positive one is a higher binding energy. Its initial-state part is the change in the depth of the shell's Kohn–Sham level without a hole, and its final-state part is the rest, which is negative where the hole is better screened. Satellites, multiplets and vibrations are left out.", "method": "Plane-wave PAW DFT in VASP 6.6.1, in r²SCAN, RPBE and PBEsol, all on that one structure, with a cutoff of 450 eV, real-space projectors, Gaussian smearing of 0.15 eV, a shifted 3×3 mesh, and the Coulomb kernel cut off across the vacuum. The PAW files are Pd, Mo_sv, O and Cl_GW. Each energy is the difference of two self-consistent total energies, with and without the hole (ΔSCF). The hole is spherical and has no spin, and the rest of the core is frozen. The runs have no spin. The electron goes to the Fermi level. Our own classical correction, for a charge and its mirror image with the calculated dipole, takes out the repulsion of the hole's periodic images. Charges are Bader's, from critic2, and count the hole's own. They're only a rough guide to a shift, since a hole makes its atom's basin swell, and the border between two atoms of one element moves easily. So a species' gain of Bader electrons overstates what the hole draws from the slab, most of all where its atom is bonded to the surface. A bond here is a distance within about 0.4 Å of the sum of two covalent radii.", "scale": "The calculation gives only differences, so each functional is made to match one measured line of each element, which no shift depends on: Mo 3d5/2 at 227.9 eV from the Fermi level in molybdenum (as given by the X-Ray Data Booklet); Cl 2p3/2 at 207.39 eV in HCl gas (as given by Beach, 1985); O 1s at 539.9 eV in H2O gas (as given by Ozaki et al., 2016); Pd 3d5/2 at 335.08 eV from the Fermi level in palladium (as given by NIST Technical Note 1289).", "known_errors": "Our lab check was on faces of metals, clean and with atoms or small molecules. r²SCAN missed 19 measured shifts of the substrate's own top atoms by 0.07 eV on average, or 20% of their mean size (RPBE by 0.06 eV and PBEsol by 0.06 eV), and by 0.1 at most, and had the right sign in 15 of the 15 of 0.2 eV or more. It missed 34 binding energies by 0.20 eV on average, or 0.05% (RPBE by 0.26 eV and PBEsol by 0.27 eV), and by 0.7 at most. In a change of those from one species or surface to another it missed by 0.29 eV, or 23% of the changes' mean size. That met our own marks. It had no case like this one, with such a species on this sort of substrate, so these values' errors may be larger. A transition metal's own line in a compound is less sure: r²SCAN missed 6 measured shifts of Ti, Cr, Fe and Co between gases by 0.45 eV on average, or 18% (HSE06 by 0.30 eV). The scale of Mo is set in a metallic crystal, and carries over to other materials less well. On such scales r²SCAN's binding energies of gases were off from measurements by -0.1 to +0.1 eV for Sn, -1.2 to -0.3 eV for Ti, -1.1 to -0.3 eV for Cr, +0.3 to +0.4 eV for Fe and +0.2 to +0.9 eV for Co (at most 0.3%), and no other element was tested. A distance between such a line and another element's has that error too, and shifts between like compounds should be surer. On the molecules by which we chose the PAW files, r²SCAN's shifts differed on average from those of all-electron PySCF, whose whole core relaxes, by 0.17 eV for Mo (3%; 4 molecules; 0.04 eV in the final-state part alone), 0.09 eV for Cl (3%; 7 molecules; 0.03 eV in the final-state part alone), 0.03 eV for O (2%; 8 molecules; 0.05 eV in the final-state part alone) and 0.12 eV for Pd (in a shift of only 0.0; 2 molecules; 0.01 eV in the final-state part alone). In tests on Al, Cu or Ru, a line moved by 0.02 eV on average and 0.07 at most with the holes twice as far apart, at the same coverage (6 holes, in PBEsol); by 0.01 eV on average and 0.02 at most with a finer k-mesh (6 holes, in PBEsol); by 0.04 eV on average and 0.14 at most with a cutoff of 600 eV and exact projectors (6 holes, in r²SCAN). At the top of a tall species the holes' distance moved one by 0.11 eV. No thicker slab of a metal was tested. No shift of a surface species from a free molecule was checked against measurements, and such a one also has the error of the face's vacuum level. The lines are for this coverage, and include the field of the species in the other cells. In three PBEsol tests outside metals, a quarter of the coverage moved a line by 0.14 to 0.37 eV, or 14 to 27% of the species' change to the vacuum level. A line also depends on its structure: bonds 0.02 Å shorter moved one molecule's Hf 4f by 0.22 eV.", "substrate": {"about": "Its own lines are of a hole in a supercell of 64 atoms of the bulk crystal, at the slab's calculated lattice. The scales' crystals have lattices of their own, so even a pure metal's line can differ a little from the one that sets its scale.", "binding_energy_eV": {"Pd 3d5/2": {"r²SCAN": 335.09, "RPBE": 335.09, "PBEsol": 335.09}}, "clean_face's_work_function_eV": {"r²SCAN": 5.28, "RPBE": 5.08, "PBEsol": 5.4}, "work_function_with_the_species_in_r²SCAN_eV": 5.76}, "lines": [{"line": "Mo 3d5/2", "atom": "Mo1", "which_is": "Mo in ClMoO2, bonded to 2 O and Cl, and to 2 Pd of the surface", "atoms_like_it_with_itself": 1, "bond_lengths_ang": {"O": [1.69, 1.73], "Cl": [2.32], "surface Pd": [2.46, 2.78]}, "height_over_the_clean_face's_outermost_heavy_atom_ang": 2.2, "binding_energy_eV": {"r²SCAN": 229.81, "RPBE": 229.62, "PBEsol": 229.57}, "shifts": [{"from": "free MoO2Cl2's Mo bonded to 2 O and 2 Cl", "eV": {"r²SCAN": -4.52, "RPBE": -4.45, "PBEsol": -4.18}, "initial-state_part_in_r²SCAN_eV": -1.08, "final-state_part_in_r²SCAN_eV": -3.44}], "in_r²SCAN": {"bader_charge_without_and_with_the_hole_e": [2.13, 1.69], "species'_gain_of_bader_electrons_with_the_hole": 1.1, "correction_for_the_hole's_images_already_included_eV": 0.0}}, {"line": "Cl 2p3/2", "atom": "Cl2", "which_is": "Cl, bonded to 3 Pd of the surface", "atoms_like_it_with_itself": 1, "bond_lengths_ang": {"surface Pd": [2.44, 2.44, 2.44]}, "height_over_the_clean_face's_outermost_heavy_atom_ang": 1.8, "binding_energy_eV": {"r²SCAN": 197.95, "RPBE": 198.05, "PBEsol": 198.1}, "shifts": [{"from": "free MoO2Cl2's Cl bonded to Mo", "eV": {"r²SCAN": -3.31, "RPBE": -3.29, "PBEsol": -3.07}, "initial-state_part_in_r²SCAN_eV": -0.06, "final-state_part_in_r²SCAN_eV": -3.25}], "in_r²SCAN": {"bader_charge_without_and_with_the_hole_e": [-0.38, 0.01], "species'_gain_of_bader_electrons_with_the_hole": 0.65, "correction_for_the_hole's_images_already_included_eV": -0.01}}, {"line": "O 1s", "atom": "O3", "which_is": "O in ClMoO2, bonded to Mo, and to Pd of the surface", "atoms_like_it_with_itself": 1, "bond_lengths_ang": {"Mo": [1.73], "surface Pd": [2.28]}, "height_over_the_clean_face's_outermost_heavy_atom_ang": 2.3, "binding_energy_eV": {"r²SCAN": 529.7, "RPBE": 529.74, "PBEsol": 529.89}, "shifts": [{"from": "free MoO2Cl2's O bonded to Mo", "eV": {"r²SCAN": -3.42, "RPBE": -3.43, "PBEsol": -3.18}, "initial-state_part_in_r²SCAN_eV": -0.48, "final-state_part_in_r²SCAN_eV": -2.94}], "in_r²SCAN": {"bader_charge_without_and_with_the_hole_e": [-0.84, -0.61], "species'_gain_of_bader_electrons_with_the_hole": 0.81, "correction_for_the_hole's_images_already_included_eV": -0.01}}, {"line": "Cl 2p3/2", "atom": "Cl4", "which_is": "Cl in ClMoO2, bonded to Mo, and to Pd of the surface", "atoms_like_it_with_itself": 1, "bond_lengths_ang": {"Mo": [2.32], "surface Pd": [2.6]}, "height_over_the_clean_face's_outermost_heavy_atom_ang": 2.6, "binding_energy_eV": {"r²SCAN": 198.43, "RPBE": 198.47, "PBEsol": 198.48}, "shifts": [{"from": "free MoO2Cl2's Cl bonded to Mo", "eV": {"r²SCAN": -2.84, "RPBE": -2.88, "PBEsol": -2.7}, "initial-state_part_in_r²SCAN_eV": -0.12, "final-state_part_in_r²SCAN_eV": -2.72}], "in_r²SCAN": {"bader_charge_without_and_with_the_hole_e": [-0.48, 0.02], "species'_gain_of_bader_electrons_with_the_hole": 0.65, "correction_for_the_hole's_images_already_included_eV": -0.02}}, {"line": "O 1s", "atom": "O5", "which_is": "O in ClMoO2, bonded to Mo", "atoms_like_it_with_itself": 1, "bond_lengths_ang": {"Mo": [1.69]}, "height_over_the_clean_face's_outermost_heavy_atom_ang": 3.2, "binding_energy_eV": {"r²SCAN": 529.51, "RPBE": 529.56, "PBEsol": 529.66}, "shifts": [{"from": "free MoO2Cl2's O bonded to Mo", "eV": {"r²SCAN": -3.6, "RPBE": -3.62, "PBEsol": -3.41}, "initial-state_part_in_r²SCAN_eV": -0.79, "final-state_part_in_r²SCAN_eV": -2.81}], "in_r²SCAN": {"bader_charge_without_and_with_the_hole_e": [-0.79, -0.58], "species'_gain_of_bader_electrons_with_the_hole": 0.83, "correction_for_the_hole's_images_already_included_eV": -0.02}}, {"line": "Pd 3d5/2", "atom": "Pd6", "which_is": "surface Pd bonded to 9 Pd, and to Cl and Mo of the species", "atoms_like_it_with_itself": 1, "bond_lengths_ang": {"Pd": "2.73 to 2.84", "species Cl": [2.6], "species Mo": [2.78]}, "height_over_the_clean_face's_outermost_heavy_atom_ang": 0.1, "binding_energy_eV": {"r²SCAN": 335.26, "RPBE": 335.22, "PBEsol": 335.21}, "shifts": [{"from": "the substrate's own line", "eV": {"r²SCAN": 0.17, "RPBE": 0.13, "PBEsol": 0.13}, "initial-state_part_in_r²SCAN_eV": -0.06, "final-state_part_in_r²SCAN_eV": 0.23}], "in_r²SCAN": {"bader_charge_without_and_with_the_hole_e": [-0.04, 0.17], "correction_for_the_hole's_images_already_included_eV": 0.0}}, {"line": "Pd 3d5/2", "atom": "Pd7", "which_is": "surface Pd bonded to 9 Pd, and to Cl of the species", "atoms_like_it_with_itself": 3, "bond_lengths_ang": {"Pd": "2.70 to 2.87", "species Cl": [2.44]}, "height_over_the_clean_face's_outermost_heavy_atom_ang": 0.0, "binding_energy_eV": {"r²SCAN": 335.04, "RPBE": 335.02, "PBEsol": 335.02}, "shifts": [{"from": "the substrate's own line", "eV": {"r²SCAN": -0.04, "RPBE": -0.07, "PBEsol": -0.07}, "initial-state_part_in_r²SCAN_eV": -0.13, "final-state_part_in_r²SCAN_eV": 0.09}], "in_r²SCAN": {"bader_charge_without_and_with_the_hole_e": [0.09, 0.26], "correction_for_the_hole's_images_already_included_eV": 0.0}}, {"line": "Pd 3d5/2", "atom": "Pd8", "which_is": "surface Pd bonded to 9 Pd, and to O of the species", "atoms_like_it_with_itself": 1, "bond_lengths_ang": {"Pd": "2.71 to 2.84", "species O": [2.28]}, "height_over_the_clean_face's_outermost_heavy_atom_ang": 0.1, "binding_energy_eV": {"r²SCAN": 335.05, "RPBE": 335.03, "PBEsol": 335.03}, "shifts": [{"from": "the substrate's own line", "eV": {"r²SCAN": -0.03, "RPBE": -0.05, "PBEsol": -0.05}, "initial-state_part_in_r²SCAN_eV": -0.07, "final-state_part_in_r²SCAN_eV": 0.04}], "in_r²SCAN": {"bader_charge_without_and_with_the_hole_e": [0.08, 0.24], "correction_for_the_hole's_images_already_included_eV": 0.0}}, {"line": "Pd 3d5/2", "atom": "Pd9", "which_is": "surface Pd bonded to 9 Pd, and to Mo of the species", "atoms_like_it_with_itself": 1, "bond_lengths_ang": {"Pd": "2.71 to 2.84", "species Mo": [2.46]}, "height_over_the_clean_face's_outermost_heavy_atom_ang": 0.0, "binding_energy_eV": {"r²SCAN": 335.92, "RPBE": 335.82, "PBEsol": 335.77}, "shifts": [{"from": "the substrate's own line", "eV": {"r²SCAN": 0.83, "RPBE": 0.73, "PBEsol": 0.68}, "initial-state_part_in_r²SCAN_eV": 0.42, "final-state_part_in_r²SCAN_eV": 0.41}], "in_r²SCAN": {"bader_charge_without_and_with_the_hole_e": [-0.2, -0.02], "correction_for_the_hole's_images_already_included_eV": 0.0}}], "agreement_of_the_functionals": {"shifts_whose_sign_they_agree_on": 7, "shifts_whose_sign_they_disagree_on": 0, "other_shifts_within_0.1_eV_of_zero_in_one_or_more": 2, "their_mean_span": "0.16 eV, or 8% of the shifts' mean size"}, "clean_face's_top_atoms'_binding_energies_in_r²SCAN_eV": ["Pd bonded to 9 Pd, 0.0 Å deep: 334.83", "Pd bonded to 12 Pd, 2.2 Å deep: 335.02"], "structure": {"about": "In Å, with z along the outward normal. The atoms with lines are numbered, and the rest of the species and the slab's nearest atoms follow.", "cell_ang": [[11.004, 0.0, 0.0], [-5.502, 9.529, 0.0], [0.0, 0.0, 20.0]], "atoms": ["Mo1 0.00 0.00 0.00", "Cl2 -0.35 -6.04 -0.35", "O3 0.05 1.72 0.13", "Cl4 -2.15 -0.74 0.46", "O5 1.08 -0.73 1.06", "Pd6 -1.75 -0.51 -2.10", "Pd7 1.09 -5.21 -2.14", "Pd8 -0.35 1.97 -2.10", "Pd9 1.06 -0.50 -2.16", "Pd -0.35 -7.70 -2.14", "Pd -1.78 -5.21 -2.14", "Pd 2.39 -4.46 -4.39", "Pd 3.79 -5.21 -2.16", "Pd 2.42 -2.85 -2.14", "Pd 1.01 4.31 -2.17", "Pd 3.77 -0.50 -2.15", "Pd -3.13 -2.86 -2.16", "Pd -4.49 -0.51 -2.17", "Pd -3.09 1.90 -2.18", "Pd -0.34 -2.86 -2.16", "Pd 2.40 1.89 -2.18", "Pd 1.02 -2.07 -4.41", "Pd 2.40 0.31 -4.42", "Pd -1.71 2.69 -4.40", "Pd -0.37 0.31 -4.38", "Pd 1.02 2.69 -4.41", "Pd -0.35 -4.45 -4.41", "Pd -1.73 -2.07 -4.41", "Pd 1.03 -6.84 -4.42", "Pd -3.10 0.31 -4.41"]}, "run_times": ["the ground state of a slab in VASP, in PBEsol and then RPBE and then r²SCAN (69 atoms): 1,372 s on 16 vCPUs (AMD EPYC).", "a core hole of a slab in VASP, in PBEsol and then RPBE and then r²SCAN, 9 runs (69 atoms): 1,371 to 3,119 s each on 16 vCPUs (AMD EPYC, Intel Xeon)."]}